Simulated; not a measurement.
{"material": "amorphous SiO₂/largely crystalline HfO₂ with an oxide layer of 50% Ti and 50% U", "family": "dipole layers between amorphous silica and largely crystalline hafnia", "design": {"dopant": "U", "codopant": "Ti", "share": 50}, "added_cations_1e14_per_cm2": {"Ti": 3.63, "U": 3.63}, "method": "Learned potentials made this structure. NEP89 quenched the two films, and PET-MAD relaxed them, and then, with every mass set to 25 u, melted the middle of the stack at 5000 K, held it at 3200 K for 4.5 ps, cooled it to 1400 K in 9 ps and then to 100 K, and relaxed it. r²SCAN at 500 eV (PAW, Γ point, dipole correction) then relaxed it for up to 12 steps, towards 0.12 eV/Å. Atoms tagged 0 stayed where the potentials put them, and those tagged 2 moved as one body. The undoped stacks' and crystalline oxides' values were calculated beforehand in the DFT code, with the same PAW files. A threshold shift is the vacuum step of a blank, which is the same stack with a layer of HfO₂, less this stack's.", "check_against_measurements": "This method missed its check: for six elements, differences between mean shifts were 0.32 V off, where 0.25 was allowed and predicting no change gives 0.44. That supports a large change's direction, and not its size. The other quantities are unchecked. Measured with Ti alone, in other stacks: about +0.25 V for 1 nm of its oxide (Maeng et al., Applied Physics Letters 96, 082905, 2010). No measured shift was compared for U.", "limits": "There is no silicon channel, gate metal or fixed charge, and the layer was put at the interface by hand. The potentials have no explicit long-range electrostatics. PET-MAD's energies favour large dipoles more than r²SCAN's do, so it probably exaggerates differences between layers. The slab's free faces can set its gap. The melt's height is fixed by an assumed volume for each oxide, which the added thickness mostly repeats.", "note": "This is one small glass. Its step scatters from glass to glass by 0.6 to 1.2 V, depending on the layer, so only the mean of many is a prediction. A state's shares are as the DFT code divides it among the atoms, and another division would give other shares.", "zero_of_the_shifts": "The blank only adds HfO₂ to HfO₂, which should shift nothing, yet its vacuum step lies 0.26 ± 0.05 V from that of the stack with no layer, for an unknown cause. So the zero of these shifts is unsure by about that much, and those from the blank were mostly more negative than the measured ones. This layer's mean shift is negative from the blank and positive from the stack with no layer, so the calculation doesn't show which way it moves a threshold.", "threshold_shift_of_all_cells_V": {"mean": -0.193, "standard_error": 0.068, "cells": 116, "mean_from_the_stack_with_no_layer": 0.072}, "r2SCAN": {"vacuum_step_hafnia_less_silica_eV": 0.198, "slab_gap_eV": 0.415, "highest_filled_state_shares": {"Si": 0.0, "O": 0.96, "Hf": 0.04, "Ti": 0.0, "U": 0.0}, "lowest_empty_state_shares": {"Si": 0.0, "O": 0.13, "Hf": 0.01, "Ti": 0.0, "U": 0.86}, "threshold_shift_V": -2.219, "largest_force_left_eV_per_angstrom": 0.662, "dopants": {"Ti": {"effective_coordination_number": 4.53, "oxygen_bond_angstrom": 1.891, "share_of_its_oxygens_on_Si": 0.37, "share_of_its_oxygens_on_Hf": 0.58}, "U": {"effective_coordination_number": 5.25, "oxygen_bond_angstrom": 2.059, "share_of_its_oxygens_on_Si": 0.15, "share_of_its_oxygens_on_Hf": 0.65}}, "Si_O_Si_bridges": 39, "oxygens_on_one_Si": 18, "O_O_bonds": 0}, "structure_from_the_learned_potentials": {"cell_angstrom": [10.5, 10.5, 30.0], "elements": "Si O O Si O O Si O O O O O O O O O O O Si Si O Si O O O O Si Si O O Si O O Si Si O Si O Si Si O O O O Si Si O O O O O O O Si Si O O O Si Si Si O O Si O O O Si O O O Si O Hf Hf O Hf O O O Hf O O Hf O O O O O O Hf Hf Hf O O O O Hf O Hf Hf O O Hf Hf O O Hf O Hf Hf O Hf O Hf O Hf O O O O O Hf O O Hf O O O Hf O O O O O O O O O O O Hf O Hf O O O O O Ti O O O O U U O O Ti O O O U Ti O U Ti O O O O O", "tags": "1101100101110010011011110110010001000101000001111001001000110110100010101112221221122122211212112222111212211222211211112211221211212112212211121111111111111111111111111111", "positions_angstrom": [[4.225, 9.936, 11.566], [3.885, 6.675, 9.974], [6.627, 9.704, 5.61], [9.016, 1.115, 13.723], [9.56, 6.132, 11.62], [6.718, 4.893, 7.804], [4.509, 2.993, 8.517], [5.887, 2.92, 9.357], [7.6, 8.615, 7.902], [7.753, 4.41, 13.716], [5.127, 1.08, 14.202], [6.469, 7.666, 10.163], [5.556, 5.339, 5.467], [1.045, 4.351, 6.128], [4.007, 9.71, 10.006], [8.348, 3.036, 8.467], [1.243, 9.675, 5.741], [7.392, 4.711, 10.433], [0.684, 6.416, 11.432], [0.204, 8.68, 6.518], [0.284, 8.209, 15.576], [5.962, 1.501, 12.854], [2.922, 0.047, 12.279], [0.843, 7.674, 10.421], [4.457, 6.346, 7.586], [7.505, 1.341, 13.22], [5.129, 7.11, 10.936], [7.862, 9.688, 6.687], [9.864, 2.401, 6.43], [1.444, 5.142, 10.665], [4.021, 10.445, 8.627], [7.293, 3.114, 6.019], [2.915, 6.08, 5.494], [0.826, 3.732, 10.006], [3.371, 5.82, 8.649], [4.822, 3.277, 6.938], [7.117, 3.914, 9.048], [9.157, 10.295, 14.645], [1.555, 5.878, 6.383], [8.859, 5.408, 10.373], [3.652, 4.265, 9.067], [3.831, 10.454, 5.506], [1.917, 5.953, 7.964], [3.85, 1.557, 8.716], [6.113, 4.17, 6.465], [4.587, 0.423, 19.328], [8.667, 6.517, 9.188], [4.775, 3.477, 17.447], [5.506, 0.399, 11.751], [1.891, 1.73, 6.359], [5.171, 9.845, 7.645], [9.774, 4.127, 10.085], [8.015, 0.734, 7.176], [0.844, 2.901, 6.864], [9.446, 2.278, 20.399], [9.223, 9.119, 6.009], [2.683, 10.059, 7.791], [0.941, 3.118, 8.477], [0.095, 8.956, 9.746], [7.876, 7.95, 9.341], [2.395, 0.167, 6.304], [1.305, 2.525, 10.977], [5.62, 3.031, 12.476], [8.362, 2.306, 6.996], [0.776, 10.271, 10.399], [4.749, 7.971, 5.588], [0.517, 7.113, 6.126], [4.431, 6.442, 5.972], [8.979, 8.904, 10.084], [0.293, 8.938, 8.125], [2.665, 8.711, 14.375], [5.069, 9.499, 6.046], [7.249, 2.562, 16.637], [8.362, 4.08, 15.675], [9.604, 9.095, 19.956], [3.743, 9.171, 22.714], [4.86, 7.422, 23.002], [6.225, 0.42, 24.475], [4.546, 3.929, 20.81], [3.742, 5.676, 22.714], [4.858, 0.421, 23.0], [4.003, 10.272, 16.227], [1.229, 0.62, 16.288], [7.524, 9.165, 24.103], [3.743, 2.173, 22.712], [9.408, 5.634, 18.617], [8.993, 5.668, 22.714], [6.27, 2.165, 22.516], [8.668, 0.415, 24.525], [6.483, 0.228, 16.665], [0.891, 2.668, 15.576], [2.275, 9.17, 24.107], [5.217, 5.375, 16.648], [3.419, 3.923, 24.526], [0.97, 4.427, 14.557], [9.882, 0.927, 12.359], [8.668, 3.914, 24.524], [4.858, 3.924, 23.0], [8.673, 7.417, 24.531], [7.52, 2.165, 24.101], [6.172, 8.724, 20.31], [5.011, 9.48, 18.629], [0.753, 9.809, 19.164], [2.272, 2.172, 24.102], [0.632, 4.419, 18.365], [0.976, 3.922, 24.476], [8.995, 9.165, 22.714], [3.665, 5.69, 20.353], [9.659, 3.861, 20.918], [10.112, 7.417, 23.006], [10.108, 3.917, 23.001], [1.024, 9.16, 22.523], [7.523, 5.666, 24.103], [9.66, 0.686, 20.847], [7.705, 0.997, 18.139], [3.424, 7.424, 24.533], [1.28, 0.97, 18.315], [9.196, 5.99, 15.771], [5.416, 3.801, 15.055], [7.122, 4.88, 19.985], [6.271, 9.163, 22.519], [6.231, 7.417, 24.476], [5.836, 3.668, 19.345], [4.67, 7.413, 20.829], [6.226, 3.92, 24.474], [2.272, 5.672, 24.106], [5.018, 0.067, 20.831], [1.02, 2.165, 22.518], [1.103, 6.756, 12.944], [5.823, 8.812, 16.801], [6.271, 5.667, 22.518], [5.651, 1.568, 18.787], [1.021, 5.666, 22.52], [3.172, 5.965, 14.477], [0.153, 2.413, 19.248], [3.419, 0.423, 24.525], [8.992, 2.164, 22.71], [3.128, 0.939, 18.978], [0.981, 7.416, 24.481], [0.977, 0.422, 24.476], [8.008, 2.375, 19.587], [8.731, 5.821, 20.532], [7.664, 9.948, 19.434], [10.109, 0.416, 23.001], [6.686, 7.515, 18.114], [7.839, 8.374, 16.096], [1.934, 5.245, 19.606], [4.464, 7.286, 16.448], [1.256, 5.786, 16.882], [9.392, 9.363, 16.194], [4.56, 8.354, 11.937], [3.183, 2.16, 15.447], [9.47, 2.396, 14.628], [5.53, 8.826, 14.575], [4.363, 7.397, 14.209], [0.822, 6.348, 15.05], [9.941, 3.575, 16.749], [4.767, 5.46, 18.715], [1.086, 0.928, 11.784], [7.122, 5.162, 16.99], [9.386, 0.342, 17.359], [7.73, 7.576, 20.599], [2.767, 0.204, 14.778], [6.08, 4.624, 13.333], [5.889, 6.088, 14.698], [5.236, 2.008, 16.116], [8.325, 6.88, 17.398], [10.167, 7.388, 20.857], [1.727, 2.977, 17.407], [5.422, 6.028, 12.115], [9.399, 8.214, 18.052], [1.424, 1.347, 13.785]]}, "structure_after_r2SCAN": {"cell_angstrom": [10.5, 10.5, 30.0], "elements": "Si O O Si O O Si O O O O O O O O O O O Si Si O Si O O O O Si Si O O Si O O Si Si O Si O Si Si O O O O Si Si O O O O O O O Si Si O O O Si Si Si O O Si O O O Si O O O Si O Hf Hf O Hf O O O Hf O O Hf O O O O O O Hf Hf Hf O O O O Hf O Hf Hf O O Hf Hf O O Hf O Hf Hf O Hf O Hf O Hf O O O O O Hf O O Hf O O O Hf O O O O O O O O O O O Hf O Hf O O O O O Ti O O O O U U O O Ti O O O U Ti O U Ti O O O O O", "tags": "1101100101110010011011110110010001000101000001111001001000110110100010101112221221122122211212112222111212211222211211112211221211212112212211121111111111111111111111111111", "positions_angstrom": [[4.311, 9.882, 11.522], [3.933, 6.638, 9.986], [6.627, 9.704, 5.61], [9.147, 0.972, 13.683], [9.594, 6.174, 11.562], [6.718, 4.893, 7.804], [4.509, 2.993, 8.517], [5.885, 2.929, 9.357], [7.6, 8.615, 7.902], [8.039, 4.556, 13.508], [5.214, 1.015, 14.103], [6.534, 7.609, 10.148], [5.556, 5.339, 5.467], [1.045, 4.351, 6.128], [4.008, 9.669, 9.979], [8.348, 3.036, 8.467], [1.243, 9.675, 5.741], [7.43, 4.723, 10.418], [0.712, 6.432, 11.393], [0.204, 8.68, 6.518], [0.453, 8.063, 15.634], [6.116, 1.39, 12.78], [3.03, 0.018, 12.261], [0.912, 7.695, 10.402], [4.457, 6.346, 7.586], [7.616, 1.059, 13.209], [5.198, 7.059, 10.927], [7.862, 9.688, 6.687], [9.864, 2.401, 6.43], [1.465, 5.161, 10.619], [4.021, 10.445, 8.627], [7.293, 3.114, 6.019], [2.915, 6.08, 5.494], [0.867, 3.725, 10.006], [3.371, 5.82, 8.649], [4.822, 3.277, 6.938], [7.117, 3.914, 9.048], [9.48, 10.168, 14.572], [1.555, 5.878, 6.383], [8.914, 5.392, 10.342], [3.652, 4.265, 9.067], [3.831, 10.454, 5.506], [1.917, 5.953, 7.964], [3.85, 1.557, 8.716], [6.113, 4.17, 6.465], [4.635, 0.303, 19.224], [8.728, 6.486, 9.132], [5.14, 3.621, 17.285], [5.607, 0.33, 11.652], [1.891, 1.73, 6.359], [5.171, 9.845, 7.645], [9.805, 4.07, 10.148], [8.015, 0.734, 7.176], [0.844, 2.901, 6.864], [9.482, 2.168, 20.428], [9.223, 9.119, 6.009], [2.683, 10.059, 7.791], [0.941, 3.118, 8.477], [0.137, 8.964, 9.742], [7.929, 7.918, 9.318], [2.395, 0.167, 6.304], [1.448, 2.542, 10.957], [5.922, 2.92, 12.317], [8.362, 2.306, 6.996], [0.852, 10.276, 10.372], [4.749, 7.971, 5.588], [0.517, 7.113, 6.126], [4.431, 6.442, 5.972], [9.023, 8.875, 10.078], [0.293, 8.938, 8.125], [2.85, 8.722, 14.337], [5.069, 9.499, 6.046], [7.462, 2.439, 16.757], [8.364, 3.952, 15.525], [9.678, 8.975, 19.9], [3.778, 9.095, 22.706], [4.896, 7.346, 22.994], [6.261, 0.344, 24.467], [4.562, 3.844, 20.818], [3.777, 5.6, 22.706], [4.893, 0.345, 22.992], [4.223, 10.183, 16.144], [1.428, 0.531, 16.211], [7.559, 9.089, 24.095], [3.778, 2.098, 22.704], [9.507, 5.53, 18.607], [9.029, 5.592, 22.706], [6.305, 2.09, 22.508], [8.703, 0.339, 24.517], [6.682, 0.174, 16.618], [0.905, 2.594, 15.554], [2.311, 9.094, 24.099], [5.509, 5.705, 17.005], [3.454, 3.847, 24.518], [1.008, 4.319, 14.447], [10.025, 0.962, 12.312], [8.703, 3.838, 24.516], [4.893, 3.848, 22.992], [8.708, 7.341, 24.523], [7.556, 2.089, 24.093], [6.207, 8.704, 20.405], [5.174, 9.364, 18.578], [0.862, 9.614, 19.14], [2.308, 2.096, 24.094], [0.652, 4.23, 18.38], [1.012, 3.846, 24.468], [9.03, 9.089, 22.706], [3.642, 5.607, 20.446], [9.737, 3.766, 20.876], [10.147, 7.341, 22.998], [10.143, 3.841, 22.993], [1.059, 9.084, 22.515], [7.558, 5.59, 24.095], [9.733, 0.569, 20.829], [7.877, 0.878, 18.17], [3.46, 7.348, 24.525], [1.268, 0.801, 18.271], [9.286, 5.909, 15.66], [6.267, 3.351, 14.798], [7.194, 4.723, 19.947], [6.307, 9.087, 22.511], [6.266, 7.341, 24.468], [5.861, 3.546, 19.378], [4.722, 7.35, 20.817], [6.262, 3.844, 24.466], [2.308, 5.596, 24.098], [5.054, 0.055, 20.76], [1.055, 2.089, 22.51], [1.15, 6.744, 12.908], [5.958, 8.819, 16.644], [6.306, 5.591, 22.51], [5.649, 1.486, 18.628], [1.056, 5.59, 22.512], [3.141, 5.927, 14.372], [0.149, 2.27, 19.208], [3.454, 0.347, 24.517], [9.028, 2.088, 22.702], [3.151, 0.735, 18.863], [1.017, 7.34, 24.474], [1.012, 0.346, 24.468], [8.022, 2.219, 19.642], [8.76, 5.728, 20.527], [7.738, 9.818, 19.414], [10.144, 0.34, 22.993], [6.682, 7.209, 17.69], [7.997, 8.391, 16.024], [1.997, 5.08, 19.539], [4.464, 7.347, 16.365], [1.346, 5.621, 16.783], [9.562, 9.248, 16.166], [4.631, 8.311, 11.907], [3.492, 2.133, 15.536], [9.504, 2.281, 14.592], [5.732, 8.618, 14.473], [4.446, 7.253, 14.171], [0.909, 6.223, 14.991], [9.976, 3.515, 16.667], [4.8, 5.417, 18.856], [1.222, 0.934, 11.747], [7.395, 5.006, 16.976], [9.582, 0.248, 17.371], [7.708, 7.445, 20.434], [2.988, 0.212, 14.725], [6.345, 4.522, 13.204], [5.792, 5.726, 14.765], [5.532, 1.993, 16.084], [8.559, 6.633, 17.272], [10.174, 7.284, 20.847], [1.749, 2.834, 17.363], [5.502, 5.996, 12.126], [9.448, 8.079, 18.028], [1.622, 1.401, 13.769]]}, "run_times": ["melt and quench of 2 cells with the learned potential PET-MAD, 64 runs (172 atoms): 2,239 to 7,518 s each on 4 vCPUs (AMD EPYC, Intel Xeon).", "r²SCAN relaxation, 127 runs (172 atoms): 419 to 7,161 s each on 16 vCPUs (AMD EPYC, Intel Xeon).", "HSE06 single point, 3 runs (172 atoms): 728 to 854 s each on 16 vCPUs (AMD EPYC)."]}